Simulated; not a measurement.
{"formula": "Li2VF6", "space_group": "P4_2/mnm", "property": "magnetic ordering temperature, exchange couplings and magnons", "method": {"name": "r²SCAN+U (U = 1 eV on V) fit to collinear orders' energies, with a classical Monte Carlo", "program": "The DFT code and UppASD 6.0.2", "known_error": "On oxides and fluorides with a U it was mostly too low, and came within a quarter of the measured ordering temperature for 7 of 9 in our first test but only 1 of 11 in a second, where it gave 0.1 to 2 times the measured one, and it was far too high for a ferromagnetic iodide."}, "notes": ["These values belong to the calculated collinear order, which may well not be the real one, and another order would have others.", "The couplings are from the energies of collinear orders, with the relaxed crystal held. 13 runs were made, in cells of up to 36 atoms. The k-meshes have 24 to 75 points.", "The model leaves out anisotropy, which can hold a collinear order against a small gain.", "The Curie–Weiss temperature is much rougher than an ordering temperature, and can have the wrong sign where couplings compete.", "A coupling's neighbours are the number of such pairs that an atom of its first site has, on average.", "With the same couplings, quantum spins S would have mean-field and Curie–Weiss temperatures (S + 1)/S times as large as these classical ones.", "With a U the couplings and magnons may still be too strong. Classical spins order too low, which can hide that in the temperature.", "The remaining notes are on the crystal's structure and ground state.", "In our tests on five chlorides and bromides, the gap in r²SCAN with a U was up to 1.5 eV too narrow. We have tested no fluoride, whose gap may be several eV too narrow.", "r²SCAN+U can choose the wrong magnetic order, or give one to a crystal that really has none.", "A U can give moments to a compound with one d electron that really has none, as it does the metal SrVO₃, and VO₂, whose ions really pair."], "caution": "The crystal's structure or ground state is in some doubt; see the notes after the results.", "structure": {"cell": {"a": 4.566, "c": 8.921}, "sites": [["Li", "4e", 0, 0, 0.3321], ["V", "2a", 0, 0, 0], ["F", "4f", 0.2809, 0.2809, 0], ["F", "8j", 0.305, 0.305, 0.3453]], "relaxed_in": "r²SCAN+U (U = 1 eV on V)", "starting_structure": "a calculated one from the Materials Project"}, "values": {"curie_temperature_K": null, "mean_field_temperature_K": null, "curie_weiss_temperature_K": 0.66, "model_keeps_the_order": false, "magnon_bandwidth_meV": null, "mean_spins_with_what_they_induce_μB": {"V": 1.0}, "chief_couplings": [{"pair": "V–V", "distance_Å": 4.57, "neighbours": 4, "J_meV": 0.05}, {"pair": "V–V", "distance_Å": 5.51, "neighbours": 8, "J_meV": 0.0}, {"pair": "V–V", "distance_Å": 6.46, "neighbours": 2, "J_meV": 0.0}]}, "ground_state": {"method": "r²SCAN+U", "program": "dft", "energy_above_hull_meV_per_atom": 0, "magnetic_order": "ferromagnetic", "kind_of_order_is_decided_in_this_method": false}, "notes_on_the_results": {"notes": ["They are fitted to E = −Σ J e·e over pairs of unit vectors, so a positive J favours parallel spins. There are 4 couplings, out to 8.9 Å, which take in those of longer bonds. Of the couplings, 1 is too small to tell from none, and taken as none. The fit has no separate term for 2 bonds within that reach. The fit misses the energies by 0.00 meV per spin, where those energies span 0.21 meV per spin.", "All of one atom's couplings add up to: V +0.17 meV.", "Cooled in UppASD, the model ends in another collinear order, 0.02 meV per spin below this order. That gain is 21.5% of the cooled state's energy. In that state the V–V pairs at 5.51 Å that are parallel in this order have a mean cosine of −1.00.", "In a classical Monte Carlo (UppASD) the cooled state orders at 0.55 K, against 0.84 K in mean field. Since that state isn't the collinear order that was calculated, neither of its temperatures is given as a value.", "The remaining notes are on the crystal's structure and ground state.", "The magnetic order is undecided, since the lowest states are too close to rank with confidence."]}, "run_times": {"this_property": ["r²SCAN+U single point, 3 runs (36 atoms, spin-polarised): from 9 s (24 k-points) to 13 s (32 k-points) on 16 vCPUs (AMD EPYC), summing to 32 s.", "r²SCAN+U single point, 10 runs (spin-polarised): from 13 s (18 atoms, 75 k-points) to 40 s (36 atoms, 24 k-points) on 4 vCPUs (AMD EPYC), summing to 4.3 min.", "UppASD, classical Heisenberg Monte Carlo temperature scan with the model's ground state (2 spins and 14 couplings per cell, supercells of some thousands of spins): 36 s on 16 vCPUs (AMD EPYC).", "Together these used 35 vCPU-minutes."]}}